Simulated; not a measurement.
{"film": "amorphous In–Hf–Zn oxide (In:Hf:Zn = 3:1:2)", "defect": "an oxygen vacancy", "series": "Oxygen vacancies in amorphous In–Hf–Zn oxide (In:Hf:Zn = 3:1:2), from site to site", "method": "Plane-wave PAW DFT in our DFT code, at the one k-point (¼, ¼, ¼) and at the film's own fixed lattice. r²SCAN found the structures, with the middle of a smooth cutoff at 330 eV in the searches and then at 540 eV. HSE06, DD-PBE0 and HISS are single points at those structures, at 510 eV. DD-PBE0 has 1/ε∞ = 0.251 of exact exchange, by the film's calculated ε∞, and HISS is a double range-separated hybrid. An even number of electrons was relaxed without spin, and then tested for a lower magnetic state in r²SCAN, but in the hybrids only at saddles with a narrow gap. \"HSE06, relaxed\" is no single point, but has each structure converged again in HSE06. At each charge DFT relaxed starting structures about the site, and for a full shell that stayed there a learned potential proposed more. The lowest form at the site was taken, which needn't be the lowest in the cell. Where hops were searched, it then settled, step by step, into any lower minimum that it reaches with its electrons kept, either over less than 0.2 eV or, if that minimum is no hop away, by a way no higher than its lowest hop. Values are for the settled form unless they say otherwise. A vacancy lies at that O site of the perfect film which is left over when all O are matched to those by the least movement, so it can move while trapped electrons stay on some of the same metals. An ionised one often settles at another site, and its main level then includes that move. Annealing, which wasn't done, would let an ionised one find lower sites and the glass close up further about it, and so raise its levels. Where no other start held two electrons, some moved metals or an O by 1 to 3 Å to make room for them, and how fast such a form arises is unknown. A formation energy has the Fermi level at the conduction edge, counts O from ½O₂ and H from ½H₂ at rest, and has Kumagai and Oba's correction for a charge's images. A level (q/q′) is the Fermi level at which those charges tie. Levels are counted from the same method's conduction edge in the perfect cell, with its atoms at rest, so a negative one is in the gap and a positive one in the band. That edge is at Γ, from a 2×2×2 mesh. Electrons that spread over more than a quarter of the atoms are the band's, and give no value. Atoms' shares and charges, lengths and harmonic wavenumbers are r²SCAN's. A free energy adds the ideal gas and three modes for each atom that comes or goes, and no other change in the film's vibrations or edges. To see whether the glass itself had relaxed, each full shell's form was undone, with any missing O put back in the best of up to 25 holes. A form one hop away wasn't, and may include such a gain. It's the end of one of the lowest few hops, and others may end lower. A metal counts as bonded to O and to H within 2.65 and 2.45 Å for In, 2.75 and 2.45 Å for Hf and 2.5 and 2.25 Å for Zn. A bond to O is broken or made if it passes that by 0.15 Å on both sides. Coordinates are in Å from the O, the vacant site, the H or the middle of two H.", "film's_making": "The film is modelled by 6 cubic and periodic cells of 145 atoms, with no surface and no hydrogen of their own. They're fully oxidised (In at +3, Hf at +4, Zn at +2), so no cation dopes them, and they have no carriers. A learned potential cooled each from a melt, at 30 K/ps from 1,900 to 700 K, at no pressure. Its cations began mixed at random, and cells so small can't show whether they would separate. 1 more of this film's cells was dropped for beginning to crystallise. r²SCAN relaxed the cells to zero pressure, though a cube keeps a shear stress, mostly of 1 to 2 GPa, and aged them: it put a vacancy (neutral, and +2) or a proton at each O, or a hydride beside each metal atom, relaxed, undid that and relaxed again, and kept forms that were over 0.04 eV lower with no O–O or metal–metal bond. A wider search can still find lower ones. A sputtered or ALD film isn't made so, and its structure may differ.", "known_errors": "A random sample of defects was repeated, across some tens of amorphous oxides of In or Sn with various other cations. At the same structures, 34 r²SCAN levels differed in VASP by 0.03 eV, and 70 formation energies by 0.05 (root mean squares; 2 and 4% of the gap). From each method's conduction edge, 136 levels lay on average 0.53 eV higher in r²SCAN than in the RPA with G₀W₀'s edge, and 0.38 higher in HSE06 (20 and 14% of G₀W₀'s gap). DD-PBE0's and HISS's differed from the RPA's by 2 and 4% of it (root mean squares), though their gaps are 19 and 23% wider. None of those was a one-electron level, or that of a hydroxyl's own search. The following tests are of the same methods in amorphous In–Ga–Zn oxides, and not in this film. At 34 sites r²SCAN's search was repeated with twice the effort and another seed. Of their 60 forms, 49 kept their energy within 0.05 eV. Seven came out lower, by up to 0.4 eV (about 30% of r²SCAN's gap), and four higher, by up to 0.75. Forms in five compositions were relaxed again in cells eight times as large, in r²SCAN at the lower cutoff and with no new search. Some bare vacancies then gave their electrons to the band, and fell by 0.4 to 1.5 eV (30% of r²SCAN's gap or more), so the small cell can hold forms that a film wouldn't. They were all three neutral ones whose filled level lay within 0.3 eV of the conduction edge, three of 13 from there to 0.7, and seven of nine at +1 within 0.6, but none of 13 deeper forms. With electrons kept at the defect, 39 levels moved by 0.05 eV (root mean square; 4% of that gap), and 81 formation energies by 0.06, but 20 others, in which more than five atoms move over 0.5 Å, by 0.18 (15%). Where the ionised vacancy barely stays at its site, how far it settles depends on the search. ", "lab_check": "Nothing that this method gives for defects in this film has been checked against measurements. Against six measured amorphous oxides with Sn or Mg, HSE06's gaps were on average 31% too narrow, and HISS's and DD-PBE0's 12 and 15% off (root mean squares). What follows is of the same method in oxides of In, Ga and Zn alone. We found no measured thermodynamic level or formation energy of this defect in an amorphous film, so those and their trends with composition are unchecked. In crystalline ZnO, each method makes the vacancy deep, with no stable +1 charge, as is observed. Its filled level's depth there was 32% (1.0 eV) less than its absorption peak's energy in HSE06, which misses our bar of 0.8 eV, and 9 to 11% less in DD-PBE0 and HISS. With no bar set, 53 neutral vacancies' filled levels in amorphous InGaZnO₄ were compared with the mean optical depths of states in two sorts of transistor, which were put down to vacancies only by comparison with DFT. On average HSE06's were 17 and 31% too shallow, DD-PBE0's 36 and 13% too deep, and HISS's within 15%. HSE06's gap of amorphous InGaZnO₄ is 21% under measured ones, and DD-PBE0's and HISS's are 8 to 9% over.", "cell": {"atoms": "In30 Hf10 Zn20 O85", "side_Å": 12.2, "film's_density_g/cm³": 7.16}, "site": "cell 1, site 124 (In2Hf), an O that was chosen at random, apart from its cell's others", "that_O_in_the_perfect_film": {"its_metals_(and_how_many_O_each_has)": "In at 2.06 Å (6 O), Hf at 2.09 Å (6 O), In at 2.13 Å (5 O)", "Bader_charge_e": -1.31, "electron's_potential_energy_over_the_mean_at_O_eV": 0.14, "atoms_within_3.5_Å_xyz": "O 0.00 0.00 0.00; In 1.15 0.23 -1.70; Hf -1.73 1.09 -0.43; In 0.71 -1.84 0.80; O -1.72 1.27 1.78; O -1.04 1.13 -2.34; O 1.96 -1.87 -0.97; O -2.93 -0.54 -0.36; O -0.64 2.94 -0.07; O 2.99 0.49 -0.53; O -1.00 -2.25 1.86; In -0.02 2.49 1.99; O 2.12 -0.96 2.20; Zn -2.70 -1.83 1.12"}, "cell's_gap_eV": {"r²SCAN": 1.52, "HSE06": 2.61, "DD-PBE0": 3.32, "HISS": 3.49, "HSE06, relaxed": 2.67}, "calculated_static_permittivity_in_the_correction": 17.2, "charges": [{"charge": "+2", "starting_structures": "27, of which 6 went to another place or bonding", "film's_change": {"furthest_move": "O by 1.98 Å", "move_over_0.5_Å": "8 O, 3 In, 4 Zn and 1 Hf", "bonds_broken": "7 In–O, 1 Hf–O and 6 Zn–O", "bonds_made": "6 In–O, 2 Hf–O and 5 Zn–O"}, "atoms_within_3.5_Å_xyz": "In 0.78 -1.91 0.77; In 1.12 0.32 -1.92; O 0.80 -1.66 -1.31; Hf -2.10 0.92 -0.40; O -0.82 1.19 -2.08; O -1.70 1.17 1.72; O -2.17 -0.83 -1.49; O -0.94 -1.82 1.92; O 2.77 0.31 -0.47; O -0.76 2.80 -0.09; O 2.13 -0.95 2.07; In -0.15 2.65 1.95; Zn -2.36 -2.21 0.68", "formation_energy_eV": {"r²SCAN": 3.89, "HSE06": 4.03, "DD-PBE0": 4.69, "HISS": 5.25, "HSE06, relaxed": 4.08}, "of_which_the_images'_correction_in_r²SCAN_eV": 0.26, "a_lower_form_one_hop_away": {"hop": "the vacancy moves", "barrier_in_r²SCAN_eV": 0.62, "formation_energy_eV": {"r²SCAN": 2.55, "HSE06": 2.61, "DD-PBE0": 3.27, "HISS": 3.58, "HSE06, relaxed": 2.66}}}, {"charge": "+1", "starting_structures": "2, of which 1 gave electrons to the conduction band", "trapped_electrons": {"of_the_highest_filled_level": "In with 5 O has 24% (and gains 0.44 e), In with 4 O has 11% (and gains 0.20 e)", "closest_of_those_metals": "In–In at 3.30 Å, against 3.28 in the perfect film"}, "film's_change": {"furthest_move": "Hf by 0.23 Å"}, "trapped_electrons'_Kohn–Sham_level_eV": {"r²SCAN": -0.78, "HSE06": -1.28, "DD-PBE0": -1.95, "HISS": -1.79, "HSE06, relaxed": -1.3}, "formation_energy_eV": {"r²SCAN": 4.46, "HSE06": 4.5, "DD-PBE0": 4.84, "HISS": 5.35, "HSE06, relaxed": 4.53}, "of_which_the_images'_correction_in_r²SCAN_eV": 0.1}, {"charge": "0", "starting_structures": "31", "trapped_electrons": {"of_the_highest_filled_level": "In with 5 O has 25% (and gains 0.82 e), In with 4 O has 12% (and gains 0.33 e)", "closest_of_those_metals": "In–In at 2.99 Å, against 3.28 in the perfect film"}, "film's_change": {"furthest_move": "In by 0.26 Å"}, "atoms_within_3.5_Å_xyz": "In 0.95 0.20 -1.53; In 0.68 -1.79 0.68; Hf -1.89 1.21 -0.47; O -1.69 1.22 1.71; O -1.19 1.19 -2.34; O -2.87 -0.55 -0.39; O -0.64 2.90 -0.07; O -0.98 -2.16 1.84; O 2.96 0.44 -0.49; O 2.11 -2.05 -0.94; O 2.02 -0.91 2.19; In -0.03 2.51 2.01; Zn -2.71 -1.82 1.12; O 1.63 2.15 -2.15", "trapped_electrons'_Kohn–Sham_level_eV": {"r²SCAN": -0.88, "HSE06": -1.42, "DD-PBE0": -2.09, "HISS": -1.91, "HSE06, relaxed": -1.51}, "formation_energy_eV": {"r²SCAN": 4.04, "HSE06": 3.82, "DD-PBE0": 3.84, "HISS": 4.29, "HSE06, relaxed": 3.81}, "a_lower_form_one_hop_away": {"hop": "the vacancy moves", "barrier_in_r²SCAN_eV": 1.0, "formation_energy_eV": {"r²SCAN": 3.84, "HSE06": 3.55, "DD-PBE0": 3.56, "HISS": 3.94, "HSE06, relaxed": 3.52}}}], "level_(+2/0)_from_the_conduction_edge_eV": {"r²SCAN": 0.07, "HSE06": -0.11, "DD-PBE0": -0.43, "HISS": -0.48, "HSE06, relaxed": -0.14}, "that_level_with_the_lower_forms_one_hop_away_eV": {"r²SCAN": 0.65, "HSE06": 0.47, "DD-PBE0": 0.15, "HISS": 0.18, "HSE06, relaxed": 0.43}, "stable_charge_at_the_conduction_edge,_before_any_hop": {"r²SCAN": "+2", "HSE06": "0", "DD-PBE0": "0", "HISS": "0", "HSE06, relaxed": "0"}, "those_methods_agree_on_it": false, "levels_with_every_charge_at_the_chosen_site_eV": {"(+2/+1)": {"r²SCAN": 0.57, "HSE06": 0.47, "DD-PBE0": 0.16, "HISS": 0.09, "HSE06, relaxed": 0.45}, "(+1/0)": {"r²SCAN": -0.42, "HSE06": -0.69, "DD-PBE0": -1.01, "HISS": -1.05, "HSE06, relaxed": -0.72}}, "correlation_energy_U_there,_the_second_electron's_level_less_the_first's_eV": {"r²SCAN": -0.99, "HSE06": -1.16, "DD-PBE0": -1.17, "HISS": -1.15, "HSE06, relaxed": -1.16}, "notes": ["In HSE06, DD-PBE0, HISS and relaxed HSE06, the other charge is the stable one after that hop."], "note_on_the_runs": "A run of rough relaxations has up to four, with the time of all and the steps of the longest.", "run_times": ["rough r²SCAN relaxations of a search, in our DFT code, 34 runs (144 to 145 atoms): 49 to 2,465 s each on 4 vCPUs (AMD EPYC, Intel Xeon).", "relaxations with a learned potential, and not DFT, 2 runs (144 atoms): 4 to 5 s each on one shared H100.", "r²SCAN relaxation and single point, in our DFT code, 5 runs (144 to 145 atoms): 199 to 665 s each on 8 vCPUs (AMD EPYC, AMD EPYC 9755, Intel Xeon).", "single points in HSE06, DD-PBE0, HISS, with the search for lower states, in our DFT code, 4 runs (144 to 145 atoms): 41 to 137 s each on one H100.", "HSE06 relaxation and single point, in our DFT code, 4 runs (144 to 145 atoms): 22 to 73 s each on one H100.", "the molecule O₂ in each method, in our DFT code (2 atoms): 559 s on 8 vCPUs (Intel Xeon).", "r²SCAN force constants by finite differences, in our DFT code (145 atoms): 213 s on 8 vCPUs (Intel Xeon).", "single points in r²SCAN, HSE06, DD-PBE0, HISS, with the search for lower states, in our DFT code (145 atoms): 115 s on one H100.", "single points in HSE06, with the search for lower states, in our DFT code (145 atoms): 39 s on one H100."]}